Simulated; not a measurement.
{"formula": "Zn2SiO4", "space_group": "I-42d", "property": "point defect", "of": {"defect": "Al on Zn's site"}, "method": {"name": "r²SCAN supercell at one k-point, searched from several starting structures in PBEsol, corrected for its size, and set against HSE06's band edges", "program": "VASP 6.6.1, with our DFT code for the band edges and the permittivity, and pydefect 0.10.1 for the correction", "known_error": "Twenty donors' levels were 0.15 eV from measured ones on average, but the seven deeper than 0.1 eV were 0.4 off and the worst 1.4; formation energies were 0.5 eV off for Schottky and Frenkel pairs, nearly all in halides, and a like calculation of neutral oxygen vacancies was 0.8 eV off."}, "notes": ["Charges from +1 to −1 were calculated, in a supercell of 56 atoms whose images lie 9.5 Å apart. There, at one mean-value k-point, away from Γ, VASP relaxed nine defect structures with PBEsol, and then, with r²SCAN, the best at each charge that the defect held. A relaxation stops, often at its first step in the second functional, once it is predicted to gain under 4 meV more in the first or 8 meV in the second, and that gain is counted. One that runs out of steps may have up to 50 meV left. The size correction (after Kumagai and Oba) uses a static permittivity of 8.8 to 9.0 by axis.", "The remaining notes are on the crystal's structure and ground state.", "The measured crystal that matches it was made under high pressure, and may be only metastable at normal pressure.", "A real form can lie above another if it is made at high pressure or temperature. DFT can also misrank two forms, as r²SCAN puts rutile above anatase, and hcp Co above bcc.", "The gap in r²SCAN is typically 20 to 30% too narrow, by our tests."], "caution": "Some of these results are doubtful; see the notes after them.", "values": {"host_band_gap_eV": 4.74, "stable_charges": [1, 0], "transition_levels": [{"charges": "+1/0", "above_valence_band_eV": 4.67, "below_conduction_band_eV": 0.06, "kind": "shallow donor"}], "formation_energy_with_fermi_level_at_valence_band_top_eV": {"+1": -2.82, "0": 1.86}, "formation_energy_with_fermi_level_in_mid_gap_eV": -0.45, "growth_for_these_energies": {"favours_the_defect": "most", "chemical_potentials_from_elements_at_0_K_eV": {"Al": -3.47, "Zn": 0.0}, "in_equilibrium_with": ["elemental Zn", "solid SiO₂ from the Materials Project", "solid ZnAl₂O₄ from the Materials Project"]}}, "structure": {"cell": {"a": 7.013, "c": 6.441}, "sites": [["Zn", "8d", 0.3438, 0.25, 0.125], ["Si", "4a", 0, 0, 0], ["O", "16e", 0.0151, 0.693, 0.3921]], "relaxed_in": "r²SCAN", "starting_structure": "a measured one from the Crystallography Open Database"}, "ground_state": {"method": "r²SCAN", "program": "our DFT code", "energy_above_hull_meV_per_atom": 16, "magnetic_order": "none"}, "notes_on_the_results": {"notes": ["Aligned by the mean electrostatic potential, HSE06's valence-band top lies 0.94 eV below r²SCAN's, and its conduction-band bottom 0.39 eV above r²SCAN's, whose gap is 3.41 eV with the supercell's settings. Unless it is said below, a deep level stays put while those edges move, so its depth changes by that edge's shift.", "The level (+1/0) is shallow: no deeper state of its electron was found by a search that began in PBEsol, and a hydrogen-like model with a calculated band mass of 0.36 free-electron masses binds it by roughly 0.061 eV.", "At a charge of +1, it has 4 O at 1.81 Å, where Zn had 4 O at 1.96 Å.", "At a charge of −1 the extra electrons spread widely from each of the search's usual starting structures that settled in PBEsol, whose conduction band lies too low. So four distorted starting structures were relaxed again at a k-point where that band lies 1.07 eV higher. The lowest structure that kept those electrons localised was relaxed in r²SCAN at the usual k-point, and kept them there too.", "With the Fermi level at the valence-band top, the formation energy is 7.89 eV at a charge of −1. By these runs that charge is never stable, and in a larger cell the defect may not keep it.", "O₂ is taken as no richer than at 1000 K and 1 bar, and all else is at 0 K. With the Fermi level less than 2.82 eV above the valence-band top its energy is below zero, so it would form until it had pushed the Fermi level back.", "Only the nearest neighbours are listed, so longer bonds may be left out. HSE06 often makes so wide a gap too narrow, by a few tenths of an eV or, in the widest, by over 2 eV, so levels may lie further from one edge or both than is given, and one just inside the true gap may be missed. The edges' error also passes into the formation energies of charged states, and of those with a shallow or localised carrier.", "The remaining notes are on the crystal's structure and ground state.", "The crystal lies 16 meV per atom above another structure of this formula, a measured one (COD 9007627) in space group R-3."]}, "run_times": {"this_property": ["Our DFT code, r²SCAN single point (14 atoms, 4×4×4 k-mesh): 8 s on 4 vCPUs (AMD EPYC).", "Our DFT code, HSE06 single point with band energies (14 atoms, 32 k-points, bands at 1 k-point): 18 s on 16 vCPUs (AMD EPYC).", "Our DFT code, r²SCAN single point with band energies (14 atoms, 5×5×5 k-mesh, bands at 4 k-points): 11 s on 4 vCPUs (AMD EPYC).", "Our DFT code, r²SCAN DFPT Γ-point phonons, permittivity and Born charges with their ground state (14 atoms, 4×4×4 k-mesh, further k-points of its own for the field's response): 22 s on 16 vCPUs (AMD EPYC).", "pydefect, finite-size charge corrections, 9 runs: 2 to 3 s each on 4 vCPUs (Intel Xeon), summing to 20 s.", "Its runs, timed or not, include those on the perfect crystal, and any on an element, but not those behind its hull of competing phases."]}}